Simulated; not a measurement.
{"formula": "InAs", "space_group": "F-43m", "property": "barrier to an ion's migration", "of": {"ion": "In", "charge": 3, "mechanism": "interstitial", "path": "the easiest"}, "method": {"name": "r²SCAN+rVV10 in a supercell, on paths from nudged elastic bands in the learned potential PET-MAD", "program": "The DFT code, with UPET 0.3.1 and ASE 3.30 for the paths", "known_error": "For insulators' own interstitials we have compared only four barriers with measurements, and plain r²SCAN was 0.2 to 0.4 eV too low for F in three fluorites, and 0.06 for Ag in AgBr."}, "notes": ["The barrier is the least energy, above the lowest form of one isolated interstitial, at which the hops that were found join into an endless path. The energy to make the interstitial, its binding to other defects, and zero-point motion are left out.", "The potential's own values, the hops' lengths and the size corrections come from structures that the learned potential PET-MAD relaxed and DFT didn't. The potential was trained on r²SCAN, and has no notion of charge.", "Each energy has its own size correction, for the strain between the defect and its periodic copies, which the potential finds in a cell of 324 atoms.", "The search follows a limited number of forms and hops, and can miss a lower path.", "Fixed settings of the search for hops, unless a run says otherwise: BFGS relaxes the defect's forms to 0.015 eV/Å or for 150 steps, whichever comes first. A band starts with 5 to 9 images between its ends, and has springs of 1 eV/Å² and the improved tangent. FIRE moves it to 0.3 eV/Å or for 25 steps, and then, with its top image climbing and looser limits for the others, to 0.04 eV/Å or for 80 steps. A band that passes a resting place is split there. A top image that hasn't settled is then moved on its own, by BFGS. A hop is given up if its ends relax to other places, if over 0.12 eV/Å is left on its top image, or if an atom jumps over 2.2 Å between images. In a larger cell BFGS relaxes each form and saddle to 0.01 eV/Å or for 110 steps, with a saddle kept from moving along its band. Any band still running 120 minutes into the search is stopped, and so is any relaxation at 180 minutes.", "Fixed settings of DFT's correction of a hop: it takes up to 10 quasi-Newton steps, which start from the potential's force constants and move no atom over 0.2 Å. They end once the next is predicted to change the energy by under 0.02 eV, or 0.06 after the last that is allowed, and that change is added. A saddle whose first forces reach 0.15 eV/Å (rms) is also tested by a step off it."], "caution": "The crystal's structure or ground state is in some doubt; see the notes after the results.", "values": {"barrier_eV": 0.79, "path_crosses_the_crystal": "in all three directions", "hops_calculated_in_DFT": [{"between": "form A and form B", "length_Å": 2.61, "direction": "along ⟨111⟩", "saddle_above_the_lowest_form_eV": 0.79}], "neighbours_of_the_moving_ion": {"at_the_limiting_saddle": "3 As at 2.61 Å and 3 In at 2.92 Å", "nearest_other_atom_there": "In at 3.66 Å", "nearest_As_there_had_they_not_moved": "2.55 Å"}, "size_correction_in_the_barrier_eV": 0.01, "by_the_learned_potential_alone": {"barrier_eV": 0.89, "energies_along_the_limiting_hop_without_size_correction_eV": [0.0, 0.17, 0.64, 0.89, 0.68, 0.3, 0.23], "limiting_hop_bows_by_Å": 0.0}}, "structure": {"cell": {"a": 6.083}, "sites": [["In", "4a", 0, 0, 0], ["As", "4c", 0.25, 0.25, 0.25]], "relaxed_in": "r²SCAN+rVV10", "starting_structure": "a measured one from the Crystallography Open Database"}, "ground_state": {"method": "r²SCAN+rVV10", "program": "dft", "energy_above_hull_meV_per_atom": 0, "magnetic_order": "none"}, "notes_on_the_results": {"notes": ["The supercell has 54 atoms and repeats every 12.9 Å, with the crystal's lattice held. The interstitial is made by adding In³⁺, against a uniform background charge, so no polaron goes with it. The crystal's gap is too narrow to tell whether the interstitial keeps that charge, or passes some of it to the bands.", "As the potential relaxes it, without DFT, the interstitial can rest in several forms. Form A is at (0.00, 0.00, 0.50), with 4 As at 2.70 Å and 6 In at 3.19 Å. Form B, which is 0.31 eV higher, is at (0.25, 0.25, 0.75), with 4 In at 2.86 Å and 6 As at 3.05 to 3.10 Å.", "On the potential's interstitial and saddle, r²SCAN+rVV10 found forces of 0.15 eV/Å (rms). Relaxing them in r²SCAN+rVV10 moved atoms by up to 0.11 Å. That took 1 step for the interstitial and 1 step for the saddle.", "In the supercell the potential has 0.89 eV for the saddle that limits its own easiest path, and on the same structures, with no atom moved, a second potential, PET-OMat, has 0.80 eV.", "The remaining notes are on the crystal's structure and ground state.", "In r²SCAN+rVV10, a gap as narrow as this crystal's is often half the real one, or less."]}, "run_times": {"this_property": ["The learned potential PET-MAD, relaxations and nudged elastic bands for an interstitial's hops (55 atoms, at least 2 paths, minima and saddles relaxed again with 325 atoms): 97 s on 16 vCPUs (AMD EPYC).", "The learned potential PET-MAD, finite-difference Hessian to precondition DFT's steps, 2 runs (55 atoms): 47 to 50 s each on 4 vCPUs (AMD EPYC).", "r²SCAN+rVV10 single point, 4 runs (55 atoms, 4 k-points, charged cell): 2.5 to 7.3 min each on 4 vCPUs, summing to 19 min.", "r²SCAN+rVV10 single point (55 atoms, 4 k-points, charged cell): 90 s on 16 vCPUs (Intel Xeon).", "Together these used 2.2 vCPU-hours."]}}